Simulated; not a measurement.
{"formula": "NiPtSi", "space_group": "Pnma", "property": "Bader charges", "method": {"name": "r²SCAN, with Bader's analysis of the density", "program": "our DFT code", "known_error": "In our tests on over 100 crystals, our DFT code's and VASP's mean charges of an element differed by 0.01 e in the median, and by about 0.3 e at most, in perchlorates, where our DFT code's match a calculation with all the electrons."}, "notes": ["A Bader charge is not an oxidation state: in a salt it's usually smaller, and in an alloy it also counts how the atoms share the space.", "Our own script averages the atoms' charges, and gives any maximum of the density on a bond between two like atoms of a non-metal or metalloid to those atoms.", "Electrons between the atoms, as in an electride, count as an atom's unless the density has a maximum there.", "The values leave out spin–orbit coupling."], "structure": {"cell": {"a": 7.881, "b": 3.907, "c": 5.402}, "sites": [["Ni", "4c", 0.1261, 0.25, 0.0078], ["Pt", "4c", 0.1298, 0.25, 0.5081], ["Si", "4c", 0.3803, 0.25, 0.2672]], "relaxed_in": "r²SCAN", "starting_structure": "a calculated one from the Alexandria database"}, "values": {"mean_charges_e": {"Ni": -0.05, "Pt": -1.19, "Si": 1.25}, "mean_basin_volumes_Å3": {"Ni": 12.2, "Pt": 20.5, "Si": 8.9}}, "ground_state": {"method": "r²SCAN", "program": "our DFT code", "energy_above_hull_meV_per_atom": 63, "magnetic_order": "none"}, "notes_on_the_results": {"notes": ["The remaining notes are on the crystal's structure and ground state.", "The crystal lies 63 meV per atom above another structure of this formula, one from OQMD in space group P4/nmm."]}, "run_times": {"this_property": ["Our DFT code, r²SCAN single point with Bader charges (12 atoms, 560 k-points): 18 s on 16 vCPUs (AMD EPYC)."]}}